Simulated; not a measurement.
{"formula": "Cs6Co3Br14", "space_group": "P1", "property": "Bader charges", "method": {"name": "r²SCAN+U+rVV10 (U = 2.3 eV on Co), with Bader's analysis of the density", "program": "our DFT code", "known_error": "In our tests on over 100 crystals, our DFT code's and VASP's mean charges of an element differed by 0.01 e in the median, and by about 0.3 e at most, in perchlorates, where our DFT code's match a calculation with all the electrons."}, "notes": ["Sites are numbered by element in the order of the structure's list, and are given only where an element's atoms differ by 0.05 e or more.", "A Bader charge is not an oxidation state: in a salt it's usually smaller, and in an alloy it also counts how the atoms share the space.", "Our own script averages the atoms' charges, and gives any maximum of the density on a bond between two like atoms of a non-metal or metalloid to those atoms.", "Electrons between the atoms, as in an electride, count as an atom's unless the density has a maximum there.", "The remaining notes are on the crystal's structure and ground state.", "r²SCAN+U+rVV10 can choose the wrong magnetic order, or give one to a crystal that really has none.", "With a U, an order of the d orbitals can distort a crystal far more than it really does."], "caution": "The crystal's structure or ground state is in some doubt; see the notes after the results.", "values": {"mean_charges_e": {"Cs": 0.85, "Co": 1.09, "Br": -0.6}, "charges_of_unlike_sites_e": {"Co1": 1.07, "Co2": 1.14, "Co3": 1.08, "Br1": -0.64, "Br2": -0.51, "Br3": -0.57, "Br4": -0.68, "Br5": -0.61, "Br6": -0.67, "Br7": -0.53, "Br8": -0.55, "Br9": -0.66, "Br10": -0.49, "Br11": -0.68, "Br12": -0.66, "Br13": -0.52, "Br14": -0.62}, "mean_basin_volumes_Å3": {"Cs": 38.8, "Co": 12.8, "Br": 40.3}}, "structure": {"cell": {"a": 6.299, "b": 12.345, "c": 12.4, "alpha": 64.79, "beta": 87.86, "gamma": 86.71}, "sites": [["Cs", "1a", 0, 0, 0], ["Cs", "1a", 0.0014, 0.4694, 0.4117], ["Cs", "1a", 0.0541, 0.6082, 0.9165], ["Cs", "1a", 0.5313, 0.2247, 0.14], ["Cs", "1a", 0.5442, 0.699, 0.5554], ["Cs", "1a", 0.5684, 0.0963, 0.6292], ["Co", "1a", 0.0915, 0.0007, 0.4353], ["Co", "1a", 0.2752, 0.3478, 0.7739], ["Co", "1a", 0.5503, 0.6979, 0.1164], ["Br", "1a", 0.0422, 0.2988, 0.9741], ["Br", "1a", 0.0505, 0.2339, 0.7062], ["Br", "1a", 0.0608, 0.5392, 0.6644], ["Br", "1a", 0.1626, 0.8857, 0.6447], ["Br", "1a", 0.1722, 0.6977, 0.143], ["Br", "1a", 0.1805, 0.2039, 0.3819], ["Br", "1a", 0.2355, 0.9199, 0.3007], ["Br", "1a", 0.4855, 0.156, 0.8862], ["Br", "1a", 0.5016, 0.4034, 0.5713], ["Br", "1a", 0.512, 0.4556, 0.8424], ["Br", "1a", 0.6252, 0.8233, 0.9092], ["Br", "1a", 0.6646, 0.4936, 0.1662], ["Br", "1a", 0.6903, 0.7795, 0.243], ["Br", "1a", 0.721, 0.994, 0.4071]], "relaxed_in": "r²SCAN+U+rVV10 (U = 2.3 eV on Co)", "starting_structure": "a calculated one from the Alexandria database"}, "ground_state": {"method": "r²SCAN+U+rVV10", "program": "our DFT code", "energy_above_hull_meV_per_atom": 104, "magnetic_order": "ferromagnetic", "kind_of_order_is_decided_in_this_method": false}, "notes_on_the_results": {"notes": ["The basins leave out 4% of the cell, where the density is under 0.001 electrons per bohr³.", "The remaining notes are on the crystal's structure and ground state.", "The crystal's relaxation began in space group P3 with 23 atoms in the primitive cell, and didn't keep that symmetry.", "The magnetic order is undecided, since the lowest states are too close to rank with confidence.", "The ground state's Fermi level lies about 0.3 eV below a gap of about 2.1 eV, with 2 holes between them for every 23 atoms.", "The crystal comes out as a metal with its U, which suits insulators: a U favours moments, and an order of charges or orbitals that would open a gap can be missed."]}, "run_times": {"this_property": ["Our DFT code, r²SCAN+U+rVV10 single point with Bader charges (46 atoms, 64 k-points, spin-polarised): 28 min on 32 vCPUs (Intel Xeon)."]}}